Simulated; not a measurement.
{"formula": "WFeRuIr", "space_group": "Pmmm", "property": "altermagnetism and spin splitting", "method": {"name": "r²SCAN", "program": "dft", "known_error": "Its classing of a given order agreed with a second analysis for all 137 antiferromagnets in our tests, so it is as sure as the calculated order and structure."}, "notes": ["The values leave out spin–orbit coupling.", "The remaining notes are on the crystal's structure and ground state.", "r²SCAN puts the magnetic metals Cr, Fe and Co too low in energy beside many of their compounds, so one that has been made can seem unstable, most of all where that element is among its competing phases.", "r²SCAN can give a metal moments that are too large, or that the real one lacks, and can choose the wrong order."], "caution": "The crystal's structure or ground state is in some doubt; see the notes after the results.", "structure": {"cell": {"a": 3.647, "b": 3.848, "c": 3.943}, "sites": [["W", "1a", 0, 0, 0], ["Fe", "1g", 0, 0.5, 0.5], ["Ru", "1f", 0.5, 0.5, 0], ["Ir", "1d", 0.5, 0, 0.5]], "relaxed_in": "r²SCAN", "starting_structure": "a calculated one from the Alexandria database"}, "values": {"is_altermagnet": false, "largest_spin_moment_within_a_sphere_μB": 2.63}, "ground_state": {"method": "r²SCAN", "program": "dft", "energy_above_hull_meV_per_atom": 142, "magnetic_order": "antiferromagnetic"}, "notes_on_the_results": {"notes": ["In the calculated order, spins are parallel out to 3.65 Å, and opposed in all of the Fe–Fe pairs at 3.85 Å and in all at 3.94 Å. The real crystal's pattern can be another.", "It isn't an altermagnet, since a translation takes one spin's atoms to the other's, which makes the two spins' bands the same at every k-point. None of the orders that were searched is one.", "The remaining notes are on the crystal's structure and ground state.", "Against the structure on which the magnetic orders were first compared, the lowest one's relaxation strains the crystal by up to 1.7%."]}}